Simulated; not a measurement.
{"formula": "Hf4Ir2In5", "space_group": "P2/m", "property": "relaxed structure and formation energy", "method": {"name": "r²SCAN", "program": "dft", "known_error": "On alloys and other crystals with few anions or none in our tests, it missed measured formation enthalpies by 0.05 eV per atom and volumes by 1.5% on average. Its competing phases and elements may have used any of our builds. Put on one zero, their energies agreed within 0.13 meV per atom in nine of ten, but about one magnetic run in fifty ended in another state."}, "notes": ["The values with spin–orbit coupling rest on a further run, with no atom moved. All the others leave it out.", "The hull is built from a list of measured and predicted phases of these elements, in the same method. Most of those were relaxed by a learned potential and then loosely by DFT, which in a few left the potential's cell as it was.", "In our tests the cohesive energies of 22 transition metals missed by 0.4 eV per atom on average, and a compound carries its elements' errors in proportion.", "The states at the Fermi level are averaged over about 0.1 eV.", "A label such as Hf1 counts that element's sites, in the structure's order.", "The formation energy is relative to hcp Hf, fcc Ir and tetragonal In.", "Our list of phases has no other structure of this formula, so none was compared."], "structure": {"cell": {"a": 7.584, "b": 3.252, "c": 9.352, "beta": 93.69}, "sites": [["Hf", "2m", 0.2913, 0, 0.5659], ["Hf", "2m", 0.3095, 0, 0.1449], ["Ir", "2n", 0.4172, 0.5, 0.3604], ["In", "1b", 0, 0.5, 0], ["In", "2n", 0.0337, 0.5, 0.3296], ["In", "2n", 0.3439, 0.5, 0.8627]], "relaxed_in": "r²SCAN", "before_relaxation": {"source": "a calculated one, made by putting other elements into a structure from the Materials Project or the Crystallography Open Database and relaxing it with the learned potential PET-OMat", "space_group": "P2/m", "cell": {"a": 7.587, "b": 3.301, "c": 9.395, "beta": 93.67}, "sites": [["Hf", "2m", 0.2928, 0, 0.5666], ["Hf", "2m", 0.306, 0, 0.1471], ["Ir", "2n", 0.4173, 0.5, 0.361], ["In", "1b", 0, 0.5, 0], ["In", "2n", 0.033, 0.5, 0.3315], ["In", "2n", 0.3469, 0.5, 0.8646]]}}, "values": {"formation_energy_eV_per_atom": -0.545, "energy_above_hull_meV_per_atom": 29, "cohesive_energy_eV_per_atom": 5.24, "band_gap_eV": 0.0, "states_at_fermi_level_per_eV_per_atom": 0.35, "unenhanced_sommerfeld_coefficient_mJ_per_K2_per_mol_of_atoms": 0.83, "density_g_per_cm3": 12.07, "volume_Å3_per_atom": 20.93, "magnetic_order": "none", "formation_energy_with_spin_orbit_eV_per_atom": -0.548, "band_gap_with_spin_orbit_eV": 0.0, "states_at_fermi_level_with_spin_orbit_per_eV_per_atom": 0.36, "dimensions_of_bonding": 3, "is_polar": false, "nearest_neighbours_Å": {"Hf–Ir": 2.68, "Ir–In": 2.85, "In–In": 2.98}, "neighbours": {"Hf1": "4 Ir (2 at 2.74 and 2 at 2.79 Å), 6 In (2 at 3.16, 2 at 3.22 and 2 at 3.28 Å) and 3 Hf (2 at 3.25 and 1 at 3.47 Å)", "Hf2": "2 Ir at 2.68 Å (75° apart), 8 In (4 at 3.10, 2 at 3.13 and 2 at 3.24 Å) and 2 Hf at 3.25 Å", "Ir": "6 Hf (2 at 2.68, 2 at 2.74 and 2 at 2.79 Å), 1 Ir at 2.82 Å and 2 In at 2.85 and 2.90 Å", "In1": "6 In (2 at 2.98, 2 at 3.08 and 2 at 3.25 Å) and 4 Hf at 3.10 Å", "In2": "1 Ir at 2.90 Å, 5 In at 3.08 to 3.28 Å and 6 Hf (2 at 3.16, 2 at 3.24 and 2 at 3.28 Å)", "In3": "1 Ir at 2.85 Å, 5 In at 2.98 to 3.38 Å and 6 Hf (2 at 3.10, 2 at 3.13 and 2 at 3.22 Å)"}, "lowest_mixture_of_other_formulas": [{"formula": "Hf3Ir2In3", "space_group": "P-62m", "share_of_atoms": 0.636, "formation_energy_eV_per_atom": -0.692, "structure_is_from": "OQMD"}, {"formula": "Hf2In5", "space_group": "P4/mbm", "share_of_atoms": 0.239, "formation_energy_eV_per_atom": -0.251, "structure_is_from": "the Materials Project"}, {"formula": "Hf5Ir2In4", "space_group": "Pbam", "share_of_atoms": 0.125, "formation_energy_eV_per_atom": -0.591, "structure_is_by_analogy": true}], "energy_above_that_mixture_meV_per_atom": 29}, "notes_on_the_results": {"notes": ["DFT reaches this structure both by itself and after a learned potential has taken the relaxation's first steps. No distortion of lower symmetry was looked for, except any that an order of spins or orbitals brings, so the crystal may be unstable against one.", "No lower state came from starting with parallel or opposed spins. The first, coarse run had moments, which died in the relaxation."]}, "run_times": {"relaxation_and_ground_state": ["r²SCAN single point, 6 runs (11 atoms): from 16 s to 52 s (both of those: 48 k-points, spin-polarised) on 4 vCPUs (Intel Xeon), summing to 3.4 min.", "r²SCAN single point, 9 runs: from 14 s (11 atoms, 144 k-points, spin-polarised, light settings) to 26 s (22 atoms, 72 k-points, spin-polarised, light settings) on 16 vCPUs, summing to 2.9 min.", "r²SCAN relaxation, 4 runs (11 atoms): from 11 s (72 k-points, 5 steps) to 38 s (168 k-points, spin-polarised, 6 steps) on 16 vCPUs (AMD EPYC), summing to 1.8 min.", "r²SCAN single point with band energies (11 atoms, 192 k-points, bands at 289 k-points): 15 s on 16 vCPUs (Intel Xeon).", "r²SCAN single point with density of states (11 atoms, 108 k-points, 864-point k-mesh for the density of states): 14 s on 16 vCPUs (Intel Xeon).", "r²SCAN+SOC single point with density of states (11 atoms, 108 k-points, 864-point k-mesh for the density of states): 5 s on one H100 GPU.", "Together these used 96 vCPU-minutes and 5 s of an H100."]}}